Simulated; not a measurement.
{"formula": "PuCuZnP2", "space_group": "P3m1", "property": "relaxed structure and formation energy", "method": {"name": "r²SCAN", "program": "dft", "known_error": "On compounds of Pa to Cm in our tests, with or without rVV10, it missed over 50 measured formation enthalpies by 0.07 to 0.08 eV per atom and 147 volumes by 2.2% on average."}, "notes": ["A learned potential took the relaxation's first steps, and DFT finished it. No distortion of lower symmetry was looked for, except any that an order of spins or orbitals brings, so the crystal may be unstable against one.", "The hull is built from a list of measured and predicted phases of these elements, in the same method. Most of those were relaxed by a learned potential and then loosely by DFT, which in a few left the potential's cell as it was.", "In our tests the cohesive energies of 22 transition metals missed by 0.4 eV per atom on average, and a compound carries its elements' errors in proportion.", "In our tests the cohesive energies of Th to Cm missed by up to 1 eV per atom.", "The density takes Pu's mass number as 244.", "A label such as P1 counts that element's sites, in the structure's order.", "Our list of phases has no other structure of this formula, so none was compared.", "A partly filled 5f shell has several states in r²SCAN, and a calculation can end in one that is up to 0.1 eV per atom above the lowest, with another gap and another ranking of the magnetic orders. In our tests, r²SCAN's volumes for metals with moments on plutonium ran from 6% too small to 10% too large.", "The moments on plutonium are the spins alone, without the orbital moment, which opposes the spin and is usually as large or larger. The real moments on plutonium, and their order, may be quite different, and in many such metals they vanish. With five 5f electrons plutonium's real moment is about 1 μB at most, and with six it is zero, so a larger spin here doesn't mean a larger real moment.", "Plutonium has no stable isotope, so this crystal is radioactive.", "r²SCAN can give a metal moments that are too large, or that the real one lacks, and can choose the wrong order."], "caution": "Some of these results are doubtful; see the notes after them.", "values": {"formation_energy_eV_per_atom": -0.794, "energy_above_hull_meV_per_atom": 0, "cohesive_energy_eV_per_atom": 3.87, "band_gap_eV": 0.0, "states_at_fermi_level_per_eV_per_atom": 0.09, "unenhanced_sommerfeld_coefficient_mJ_per_K2_per_mol_of_atoms": 0.21, "density_g_per_cm3": 7.97, "volume_Å3_per_atom": 18.13, "magnetic_order": "antiferromagnetic", "kind_of_order_is_decided_in_this_method": true, "net_moment_μB_per_formula_unit": 0.0, "formation_energy_with_spin_orbit_eV_per_atom": -0.785, "band_gap_with_spin_orbit_eV": 0.0, "states_at_fermi_level_with_spin_orbit_per_eV_per_atom": null, "dimensions_of_bonding": 3, "is_polar": true, "nearest_neighbours_Å": {"Cu–P": 2.4, "Zn–P": 2.4, "Pu–P": 2.83}, "neighbours": {"Pu": "6 P (3 at 2.83 and 3 at 2.91 Å) and 3 Cu at 3.26 Å [PuP₆ octahedron]", "Cu": "4 P (3 at 2.40 and 1 at 2.49 Å), 3 Zn at 2.89 Å and 3 Pu at 3.26 Å [CuP₄ tetrahedron, angles 106 to 113°]", "Zn": "4 P (1 at 2.40 and 3 at 2.42 Å) and 3 Cu at 2.89 Å [ZnP₄ tetrahedron]", "P1": "3 Zn at 2.42 Å, 1 Cu at 2.49 Å and 3 Pu at 2.91 Å", "P2": "3 Cu at 2.40 Å, 1 Zn at 2.40 Å and 3 Pu at 2.83 Å"}, "shortest_distances_of_other_pairs_Å": {"Pu–Zn": 3.43, "Pu–Pu": 3.99, "Cu–Cu": 3.99, "Zn–Zn": 3.99}, "lowest_mixture_of_other_formulas": [{"formula": "PuCu2P2", "space_group": "P-3m1", "share_of_atoms": 0.447, "formation_energy_eV_per_atom": -0.756, "structure_is_by_analogy": true}, {"formula": "PuZn3P3", "space_group": "P6_3/mmc", "share_of_atoms": 0.387, "formation_energy_eV_per_atom": -0.675, "structure_is_by_analogy": true}, {"formula": "PuP", "space_group": "Fm-3m", "share_of_atoms": 0.111, "formation_energy_eV_per_atom": -1.485, "structure_is_from": "the Materials Project"}, {"formula": "Cu5Zn8", "space_group": "I-43m", "share_of_atoms": 0.055, "formation_energy_eV_per_atom": -0.126, "structure_is_from": "the Materials Project"}], "energy_above_that_mixture_meV_per_atom": -23}, "structure": {"cell": {"a": 3.989, "c": 6.577}, "sites": [["Pu", "1a", 0, 0, 0], ["Cu", "1b", "1/3", "2/3", 0.3502], ["Zn", "1c", "2/3", "1/3", 0.6144], ["P", "1b", "1/3", "2/3", 0.7287], ["P", "1c", "2/3", "1/3", 0.2499]], "relaxed_in": "r²SCAN", "before_relaxation": {"source": "a guess, made by putting other elements into another crystal's structure, and relaxing or resizing it with learned potentials", "space_group": "P3m1", "cell": {"a": 3.959, "c": 6.535}, "sites": [["Pu", "1a", 0, 0, 0], ["Cu", "1b", "1/3", "2/3", 0.3604], ["Zn", "1c", "2/3", "1/3", 0.6129], ["P", "1b", "1/3", "2/3", 0.7343], ["P", "1c", "2/3", "1/3", 0.2448]]}}, "notes_on_the_results": {"notes": ["The values with spin–orbit coupling rest on a further run, with no atom moved and the spins started along c. All the others leave it out. With Pa to Cm we haven't tested the coupling's effect on the formation energy against measurement, and it can differ much between functionals and between programs. The states vary steeply with energy near the Fermi level, so their average can be far from the density at that level itself.", "The states at the Fermi level are averaged over about 0.1 eV. Its bands overlap so little that this average may be what gives it most of them, so they and the Sommerfeld coefficient are only rough.", "Through its 6 P, Pu shares edges with 6 Pu, 3 Cu and 3 Zn, and corners with 6 Cu and 6 Zn. Through its 4 P, Cu shares edges with 3 Pu and 3 Zn, and corners with 6 Pu and 6 Cu (Cu–P–Cu 113°). Through its 4 P, Zn shares edges with 3 Pu and 3 Cu, and corners with 6 Pu and 6 Zn (Zn–P–Zn 111°).", "The formation energy is relative to distorted δ-Pu (not its usual form, antiferromagnetic in r²SCAN, unlike the real metal), fcc Cu, hcp Zn and black P (measured enthalpies usually start from red P or else from white P, which lies higher).", "The relaxed crystal is itself among the listed phases, one built by analogy with a form of CeCuZnP₂.", "In its magnetic order, a distortion strains the crystal by up to 1.4% and shifts atoms by up to 0.05 Å, which is averaged out in the structure that is given.", "It has no gap, as the valence and conduction bands overlap, by at least 0.09 eV. DFT can miss strong correlation in the 5f bands of plutonium, so the real states at the Fermi level may be quite different.", "With spin–orbit coupling it has no gap, as the valence and conduction bands overlap by at least 0.09 eV. Without it there is none, as they overlap by at least 0.09 eV. The two overlaps come from different k-points, so a change in them needn't all be the coupling's.", "Its bands, in r²SCAN, touch or overlap only slightly, and that functional can close a real gap."]}, "run_times": {"relaxation_and_ground_state": ["The learned potential PET-OMat, first guess at the structure, which DFT may not use (5 atoms): 6 s on 4 vCPUs (AMD EPYC).", "r²SCAN single point, 6 runs (spin-polarised): from 57 s (5 atoms, 576 k-points, light settings) to 5.0 min (5 atoms, 1,536 k-points) on 4 vCPUs (Intel Xeon), summing to 12 min.", "r²SCAN single point, 8 runs (spin-polarised): from 81 s (10 atoms, 288 k-points, light settings) to 3.7 min (20 atoms, 144 k-points, light settings) on 16 vCPUs, summing to 20 min.", "r²SCAN relaxation, 2 runs (spin-polarised): 94 s (5 atoms, 450 k-points, 7 steps) and 4.9 min (10 atoms, 216 k-points, 9 steps) on 16 vCPUs (Intel Xeon).", "r²SCAN single point with band energies, 2 runs (10 atoms, 768 k-points, spin-polarised): 3.5 min (bands at 36 k-points) and 6.0 min (bands at 336 k-points) on 16 vCPUs (Intel Xeon).", "r²SCAN single point with density of states (10 atoms, 108 k-points, 864-point k-mesh for the density of states, spin-polarised): 69 s on 16 vCPUs (Intel Xeon).", "r²SCAN+SOC single point with density of states (10 atoms, 108 k-points, 864-point k-mesh for the density of states): 3.3 min on 16 vCPUs (AMD EPYC).", "r²SCAN+SOC single point with band energies (10 atoms, 108 k-points, bands at 14 k-points): 3.7 min on 16 vCPUs (Intel Xeon).", "Together these used 13 vCPU-hours."]}}